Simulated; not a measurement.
{"formula": "Mg2AgZn", "space_group": "Pmmm", "property": "electric field gradients and quadrupole couplings", "method": {"name": "r²SCAN", "program": "dft", "known_error": "In our tests on 74 crystals, 83 quadrupole couplings of various elements lay typically 10% from the measured ones, and within 25% four times in five, though small ones can be far off."}, "notes": ["The gradients are for atoms at rest. Vzz is the tensor's principal value of largest size. A coupling is the size of eQVzz/h, for the isotope's tabulated quadrupole moment Q (Stone, IAEA, INDC(NDS)-0833, 2021)."], "caution": "Some of these results are doubtful; see the notes after them.", "values": {"sites": {"Mg": {"Vzz_1e21_V_per_m2": 0.03}, "Ag": {"Vzz_1e21_V_per_m2": -0.32, "asymmetry": 0.49}, "Zn": {"Vzz_1e21_V_per_m2": -0.34, "asymmetry": 0.22, "Vzz_axis": "along c", "isotope": "67Zn", "quadrupole_coupling_size_MHz": 1.02, "highest_NQR_line_MHz": 0.302}}}, "structure": {"cell": {"a": 3.263, "b": 3.294, "c": 6.577}, "sites": [["Mg", "2q", 0, 0, 0.2521], ["Ag", "1f", 0.5, 0.5, 0], ["Zn", "1h", 0.5, 0.5, 0.5]], "relaxed_in": "r²SCAN", "starting_structure": "a calculated one from the Alexandria database"}, "ground_state": {"method": "r²SCAN", "program": "dft", "energy_above_hull_meV_per_atom": 31, "magnetic_order": "none"}, "notes_on_the_results": {"notes": ["At Zn, a coarser mesh of k-points changes the gradient by 7%.", "At Mg and Ag, a coarser mesh of k-points may change the gradient by up to a quarter, or by 0.04 × 10²¹ V/m² where it is small.", "At Mg the asymmetry comes out as 0.75, and 25Mg's coupling and highest NQR line as 0.153 and 0.042 MHz. Only Vzz is given as a value, and it shows only that the gradient is near zero, since in a metal so small a one may be mostly the k-mesh's noise.", "The remaining notes are on the crystal's structure and ground state.", "The crystal's structure is within 0.1 Å of space group P4/mmm."]}, "run_times": {"this_property": ["r²SCAN single point with electric field gradients, 2 runs (4 atoms): 11 s (5,508 k-points) and 23 s (13,824 k-points) on 16 vCPUs (AMD EPYC)."]}}